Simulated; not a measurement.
{"formula": "BaCaPd4", "space_group": "F-43m", "property": "orbital make-up of the electronic states", "method": {"name": "r²SCAN, with Löwdin's projections of the states", "program": "our DFT code", "known_error": "In our tests on 61 crystals, our DFT code and VASP agreed within 0.05 eV on a centre and 1 point on a share nine times in ten, but another choice of orbitals often changes a share by 10 to 60% of itself, and typically moves a centre by 0.1 eV, or by 0.3 for an early metal's d and 0.7 for a metal's p."}, "notes": ["Our DFT code projects the states on free atoms' orbitals, made orthogonal by Löwdin's method, and our own script averages over energy, so counts and shares are approximate.", "A shell's centre is the mean energy of the middle 80% of its filled states, over all its element's atoms, and its marks are the means around their 10% and 90% points. Its count includes its share of the bonds, so a formally empty shell has one too.", "Energies are from the Fermi level, and states are counted down to −12 eV, or −17 for Ba 5p. A shell may have gaps between its marks, so its centre is a mean and needn't be a level. Weight in a distant band can pull a mark far out, and the centre too.", "Densities of states are of both spins, and are converged to about 5%, except beside narrow peaks and in dips. Those at the Fermi level are averaged over about 0.1 eV, so beside a steep edge they take in its tail.", "The empty d shells of Ba and Ca are projected on for the shares, and not for the counts.", "The d shells of Ba and Ca are wide enough to take in part of the neighbours' states, so their weight at the Fermi level can be too high.", "These states are calculated without spin–orbit coupling, which would split Ba 5p."], "caution": "Some of these results are doubtful; see the notes after them.", "structure": {"cell": {"a": 7.856}, "sites": [["Ba", "4a", 0, 0, 0], ["Ca", "4c", 0.25, 0.25, 0.25], ["Pd", "16e", 0.6244, 0.6244, 0.6244]], "relaxed_in": "r²SCAN", "starting_structure": "a calculated one from the Alexandria database"}, "values": {"filled_shells": {"Ba 5p": {"electrons_per_atom": 5.9, "centre_eV": -13.71, "lower_mark_eV": -13.8, "upper_mark_eV": -12.5}, "Pd 4d": {"electrons_per_atom": 9.5, "centre_eV": -2.79, "lower_mark_eV": -4.2, "upper_mark_eV": -1.4}}, "states_at_the_fermi_level_per_eV_per_atom": 0.31, "mean_states_per_eV_per_atom_in_ranges_from_the_fermi_level": {"−1.5 to 0 eV": 0.56, "−0.3 to 0 eV": 0.18, "0 to 0.3 eV": 0.67, "0 to 1.5 eV": 0.46}, "shares_at_the_fermi_level_percent": {"Pd 4d": 31, "Ba 5d": 19, "Ca 3d": 7, "the rest": 43}, "states_at_the_fermi_level_per_eV_per_atom_of_its_element": {"Ba 5d": 0.36, "Ca 3d": 0.13, "Pd 4d": 0.15}}, "ground_state": {"method": "r²SCAN", "program": "our DFT code", "energy_above_hull_meV_per_atom": 47, "magnetic_order": "none"}, "notes_on_the_results": {"notes": ["Within 1.5 eV of the Fermi level the density of states, per eV and atom and averaged over about 0.1 eV, is highest (1.46) at −1.45 eV. Within 1.5 eV of the Fermi level it is lowest (0.14) at −0.15 eV.", "The rest of the states lies in shells that aren't named, such as most elements' outer s, or in no orbital, as between the atoms. At the Fermi level it is so large that the named shells are a poor description. Most metals' empty p shells aren't projected on, so their neighbours' counts and shares take in part of that weight."]}, "run_times": {"this_property": ["Our DFT code, r²SCAN single point with density of states, 2 runs (6 atoms, 8×8×8 k-mesh, 15×15×15 k-mesh for the density of states): 18 to 20 s each on 4 vCPUs (AMD EPYC).", "Of these, the runs added for the analysis of the shells used 80 vCPU-seconds.", "Of these, the runs added for the analysis of the Fermi level used 72 vCPU-seconds."]}}